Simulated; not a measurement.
{"formula": "Na3ZnB5O10", "space_group": "P2_1/c", "property": "band gap under pressure", "method": {"name": "r²SCAN, from cells of slightly less and more volume with the shape and atoms relaxed, at 0 K", "program": "dft", "known_error": "In our tests of r²SCAN on nine mostly stiff crystals without moments, the gap's dE/d ln V was on average 1.0 eV from the measured one and its dE/dP 7 meV per GPa, though a soft crystal's error per GPa can be many times that."}, "notes": ["The remaining notes are on the crystal's structure and ground state.", "The gap in r²SCAN is typically 20 to 30% too narrow, by our tests."], "caution": "Some of these results are doubtful; see the notes after them.", "values": {"gap_slope_with_pressure_meV_per_GPa": 105, "gap_slope_with_log_volume_eV": -4.23, "least_direct_gap_slope_with_log_volume_eV": -4.04, "hydrostatic_bulk_modulus_GPa": 40.4}, "structure": {"cell": {"a": 6.505, "b": 18.164, "c": 7.9, "beta": 114.22}, "sites": [["Na", "4e", 0.1291, 0.0694, 0.3428], ["Na", "4e", 0.1674, 0.0803, 0.8918], ["Na", "4e", 0.2948, 0.741, 0.4201], ["Zn", "4e", 0.3566, 0.5959, 0.1978], ["B", "4e", 0.0503, 0.1952, 0.5015], ["B", "4e", 0.2956, 0.2032, 0.1698], ["B", "4e", 0.3171, 0.5768, 0.8414], ["B", "4e", 0.3274, 0.5714, 0.5357], ["B", "4e", 0.4374, 0.1658, 0.7292], ["O", "4e", 0.0863, 0.229, 0.0407], ["O", "4e", 0.126, 0.674, 0.1491], ["O", "4e", 0.1998, 0.1455, 0.6235], ["O", "4e", 0.2436, 0.5455, 0.6626], ["O", "4e", 0.2588, 0.5434, 0.9652], ["O", "4e", 0.2603, 0.5402, 0.3683], ["O", "4e", 0.3301, 0.1304, 0.1953], ["O", "4e", 0.4319, 0.6425, 0.8751], ["O", "4e", 0.4607, 0.2455, 0.7586], ["O", "4e", 0.477, 0.6298, 0.5881]], "relaxed_in": "r²SCAN", "starting_structure": "a calculated one from the Materials Project"}, "ground_state": {"method": "r²SCAN", "program": "dft", "energy_above_hull_meV_per_atom": 0, "band_gap_eV": 4.98, "magnetic_order": "none"}, "notes_on_the_results": {"notes": ["With 2% less and more volume (steps of 0.02 in ln V), and the shape and atoms relaxed, the pressure changes by +0.86 and −0.76 GPa, which is a bulk modulus of 40.4 GPa. Each 1% of volume changes a by 0.72%, b by 0.26% and c by 0.20%, and the angles too.", "The r²SCAN gap changes by +85 meV when squeezed and by −84 meV when stretched, so dE/d ln V is −4.23 eV and dE/dP is 104.7 meV per GPa.", "The least direct gap changes by +82 meV when squeezed and by −80 meV when stretched, so its dE/d ln V is −4.04 eV and its dE/dP is 100.2 meV per GPa.", "Its elastic constants didn't settle whether the structure is mechanically stable, and these results are for it with its symmetry kept."]}, "run_times": {"this_property": ["r²SCAN relaxation in a fixed cell, 9 runs (76 atoms, 60 k-points): from 36 s (4 steps) to 4.4 min (8 steps) on 16 vCPUs, summing to 19 min.", "r²SCAN single point with band energies, 3 runs (76 atoms, 12 k-points, bands at 45 k-points): 18 to 44 s each on 16 vCPUs, summing to 80 s.", "Together these used 5.3 vCPU-hours."]}}